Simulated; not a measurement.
{"formula": "CaCu9Zn2", "space_group": "I4_1/amd", "property": "electric field gradients and quadrupole couplings", "method": {"name": "r²SCAN", "program": "dft", "known_error": "In our tests on 74 crystals, 83 quadrupole couplings of various elements lay typically 10% from the measured ones, and within 25% four times in five, though small ones can be far off."}, "notes": ["The gradients are for atoms at rest. Vzz is the tensor's principal value of largest size. A coupling is the size of eQVzz/h, for the isotope's tabulated quadrupole moment Q (Stone, IAEA, INDC(NDS)-0833, 2021). A site's number counts its element's sites in the structure's order."], "caution": "Some of these results are doubtful; see the notes after them.", "structure": {"origin_choice": 2, "cell": {"a": 10.005, "c": 6.522}, "sites": [["Ca", "4a", 0, 0.75, 0.125], ["Cu", "4b", 0, 0.25, 0.375], ["Cu", "32i", 0.1231, 0.0421, 0.1816], ["Zn", "8d", 0, 0, 0.5]], "relaxed_in": "r²SCAN", "starting_structure": "a calculated one from the Alexandria database"}, "values": {"sites": {"Ca": {"Vzz_1e21_V_per_m2": 0.42, "asymmetry": 0.0, "isotope": "43Ca", "quadrupole_coupling_size_MHz": 0.415, "highest_NQR_line_MHz": 0.089}, "Cu1": {"Vzz_1e21_V_per_m2": 1.62, "asymmetry": 0.0, "Vzz_axis": "along c", "isotope": "63Cu", "quadrupole_coupling_size_MHz": 8.6, "highest_NQR_line_MHz": 4.3}, "Cu2": {"Vzz_1e21_V_per_m2": -1.92, "asymmetry": 0.83, "Vzz_axis": "at 40° to its shortest bond (to Zn)", "isotope": "63Cu", "quadrupole_coupling_size_MHz": 10.2, "highest_NQR_line_MHz": 5.66}, "Zn": {"Vzz_1e21_V_per_m2": -2.22, "asymmetry": 0.85, "isotope": "67Zn", "quadrupole_coupling_size_MHz": 6.54, "highest_NQR_line_MHz": 1.77}}}, "ground_state": {"method": "r²SCAN", "program": "dft", "energy_above_hull_meV_per_atom": 25, "magnetic_order": "none"}, "notes_on_the_results": {"notes": ["At Cu1, a coarser mesh of k-points changes the gradient by 5%.", "By Löwdin's projections, Cu1's d orbitals hold 9.80 electrons, and dxy + dx²−y² − (dxz + dyz)/2 − dz² is −0.02, with z along the axis of Vzz; Cu2's d orbitals hold 9.80 electrons, and dxy + dx²−y² − (dxz + dyz)/2 − dz² is +0.01, with z along the axis of Vzz. These counts move charge from anions to cations, so they compare only between sites with like neighbours, and to about 0.03 electron. A positive imbalance makes Vzz more positive, but uneven p orbitals, which aren't counted, often outweigh it.", "At Ca and Zn, a coarser mesh of k-points may change the gradient by up to a quarter, or by 0.04 × 10²¹ V/m² where it is small.", "Where the asymmetry is near 1, Vzz's sign and axis say little."]}, "run_times": {"this_property": ["r²SCAN single point with electric field gradients, 2 runs (24 atoms): 30 s (640 k-points) and 34 s (320 k-points) on 16 vCPUs.", "r²SCAN single point (24 atoms, 320 k-points): 46 s on 16 vCPUs (Intel Xeon).", "Together these used 29 vCPU-minutes."]}}